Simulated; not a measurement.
{"material": "amorphous HfO₂", "defect": "Si in place of O", "method": "These results are calculated by density functional theory, in the hybrid HSE06 unless a key names another functional. The film is modelled by 6 periodic cells, with no surface, which were chosen from 12 for a low energy and a wide gap. First the learned potential PET-MAD-S 1.6 quenched them from the melt at about 70 K/ps, with springs to keep hot anions from pairing. r²SCAN then aged each by keeping whichever of over 100 local disturbances lowered it, and r²SCAN+rVV10 relaxed it to zero stress. Plain r²SCAN then relaxed its atoms once more. Each site is a random O atom of a cell. The film only relaxes about the defect, and isn't melted or annealed with it, so an impurity that was there during growth may be bonded otherwise. Our plane-wave PAW DFT code relaxed each charge at fixed volume and spin, first in r²SCAN (500 eV) from distorted starts and from the neighbouring charges' structures, and then in HSE06 (450 eV) from the best of those, at Γ. Spin–orbit coupling and zero-point motion are left out. Charged cells have Kumagai and Oba's correction, and vertical levels that of Gake et al., both in our own code, with the film's dielectric constants from perturbation theory in r²SCAN, at Γ in one to three of its cells.", "known_error": "In our tests, mostly on vacancies, H and main-group guests in oxides and nitrides, a site's thermodynamic level in HSE06 moved by 0.05 eV in VASP at the same structures (root mean square), by 0.2 in a cell four times as large, and by 0.2 with 60% more starts, which moved a mean of six sites by 0.1. Most hardly moved, and a few by 1 eV or more. Those starts moved HSE06's vertical levels by 0.4 eV, and formation energies in both HSE06 and r²SCAN by 0.2, apart from two sites in Si₃N₄. Where we compared them, HSE06's gaps of such cells lay from about 1.5 eV under measured ones (SiO₂ and AlN) to about 1 over (Nb₂O₅), so whether a level near an edge is in a real film's gap isn't settled.", "check_against_measurements": "In HSE06, eleven vertical levels in amorphous oxides were 0.9 eV from measured absorption, photoemission and detrapping energies (root mean square), which misses our bar of 0.6, though an absorption also has the attraction that these leave out. The error in a change was 1.2 eV, against 2.1 for predicting none. HSE06's thermodynamic levels in two silicate glasses failed against redox potentials in melts: under 80% of pairs were in order, and changes were worse than predicting none. A melt compensates each charge and these cells don't, and the errors follow the defect's charge, by about 1 eV for each unit.", "definitions": "A level is the Fermi level at which two relaxed charges are equal in energy, whatever barrier lies between them. A vertical level keeps the atoms of its first charge, and has no attraction between electron and hole. Each method's edges are its own highest filled and lowest empty levels of the same cell with nothing added. They can be tail states, and they and the film's own traps can lie on the miscoordinated atoms that a fast quench leaves. U is the level at which a charge gains an electron less that at which it loses one. It is given only at sites where every carrier is on or beside the defect, so its mean needn't be the difference of the mean levels. A carrier counts as spread if under about half of it lies in a sphere of 15 atoms' volume. So small a cell can't hold a shallow, hydrogen-like state. A state with no unpaired electron is spin-restricted. Each method has its own state of each charge, which is the lowest that it found, except that one with a spread carrier has to be 0.7 eV lower to count, and one with a carrier trapped elsewhere 0.5 eV. Charges that weren't tried can be lower, as the film itself can trap further carriers. A bond is any contact within 0.45 Å of the covalent radii's sum that no third atom bridges at over 80°. Formation energies have the Fermi level at the method's own valence edge, and exchange atoms with Si and O₂ molecules. They leave out what the glass itself gained, where undoing the defect shows a gain. An atom's spin or share is that in its Voronoi cell.", "charges_tried": ["+2", "+1", "0", "−1", "−2"], "site": "6 of 6", "place_angstrom": [4.43, 3.86, 7.11], "bonds_of_the_O_that_was_there_in_r2scan": "Hf at 2.10, Hf at 2.18, Hf at 2.18 Å", "the_host_cells_atoms_by_number_of_bonds_in_r2scan": {"Hf": {"5": 1, "6": 12, "7": 19, "8": 4}, "O": {"2": 3, "3": 42, "4": 25, "5": 2}}, "structure_before_relaxing_made_from_the_r2scan_host": {"lattice_angstrom": [[11.318, 0.218, -0.187], [0.216, 10.967, -0.018], [-0.187, -0.018, 10.689]], "positions_angstrom": {"Hf1": [10.1, 7.27, 6.88], "Hf2": [10.08, 7.34, -0.16], "Hf3": [4.22, 4.71, 1.27], "Hf4": [3.18, 8.56, 7.41], "Hf5": [4.3, 5.72, 5.97], "Hf6": [0.74, 1.91, 9.26], "Hf7": [3.31, 7.65, 10.53], "Hf8": [9.92, 6.94, 3.65], "Hf9": [4.31, 1.42, 3.61], "Hf10": [8.03, 4.73, 6.18], "Hf11": [7.99, 10.23, 10.1], "Hf12": [1.18, 5.61, 9.34], "Hf13": [7.8, 1.91, 4.42], "Hf14": [5.63, 3.45, 8.88], "Hf15": [8.94, 9.8, 5.06], "Hf16": [10.22, 3.78, 3.94], "Hf17": [-0.33, 9.79, 8.67], "Hf18": [8.78, 4.35, 9.51], "Hf19": [6.71, 10.39, 2.45], "Hf20": [6.57, 7.14, 8.35], "Hf21": [2.04, 3.28, 3.38], "Hf22": [1.45, 6.5, 2.17], "Hf23": [1.15, 5.49, 5.66], "Hf24": [7.9, 4.55, 2.11], "Hf25": [3.75, 8.6, 3.21], "Hf26": [6.62, 7.55, 4.53], "Hf27": [10.22, 2.08, 1.03], "Hf28": [1.9, 0.21, 1.03], "Hf29": [3.78, 1.9, 6.77], "Hf30": [4.54, -0.04, 9.56], "Hf31": [0.54, 1.5, 5.99], "Hf32": [6.94, 7.34, 1.05], "Hf33": [6.18, 10.42, 6.59], "Hf34": [1.08, 9.06, 5.13], "Hf35": [10.05, 9.96, 1.89], "Hf36": [8.76, 1.84, 7.6], "O37": [9.69, 5.17, 2.56], "O38": [3.11, 9.21, 5.15], "O39": [9.78, 5.43, 5.28], "O40": [1.72, 8.12, 3.36], "O41": [7.88, 0.41, 6.14], "O42": [3.01, 9.28, 1.21], "O43": [3.91, 9.16, 9.28], "O44": [-0.02, 0.03, 1.91], "O45": [1.46, 3.71, 9.03], "O46": [4.67, 6.93, 7.61], "O47": [5.22, 1.12, 5.49], "O48": [6.82, 5.11, 8.75], "O49": [8.09, 9.11, 1.48], "O50": [5.84, 8.35, 2.53], "O51": [0.67, 3.43, 5.29], "O52": [7.43, 2.56, 8.99], "O53": [6.85, 9.63, 4.55], "O54": [2.89, 4.73, 4.82], "O55": [10.83, 1.2, 7.48], "O56": [6.56, 8.44, 6.69], "O57": [8.64, 3.49, 0.59], "O58": [6.64, 10.46, 8.54], "O59": [4.18, 3.32, 2.84], "O60": [8.41, 6.46, 7.53], "O61": [6.31, 1.42, 3.07], "O62": [10.65, 7.96, 8.67], "O63": [4.65, 7.15, 4.48], "O64": [10.56, 7.67, 1.81], "O65": [8.84, 0.55, 0.82], "O66": [4.28, 10.51, 7.26], "O67": [7.81, 4.04, 4.18], "O68": [8.43, 6.07, 0.42], "O69": [6.09, 5.48, 1.71], "O70": [6.28, 10.68, 0.41], "O71": [13.85, 1.58, 2.38], "O72": [8.97, 2.56, 2.78], "O73": [8.68, 7.77, 5.19], "O74": [9.27, 3.87, 7.57], "O75": [4.69, 10.48, 3.01], "O76": [0.48, 5.53, 3.71], "O77": [0.31, 5.68, 7.47], "O78": [3.1, 5.57, 10.33], "O79": [8.67, 10.98, 3.39], "O80": [-0.68, 5.29, -0.74], "O81": [1.95, 1.55, 7.47], "O82": [10.03, 2.55, 9.59], "O83": [2.17, 4.61, 1.87], "O84": [4.95, 3.51, 10.67], "O85": [4.87, 1.65, 8.45], "O86": [10.4, 9.15, 3.78], "O87": [9.76, 2.22, 5.3], "O88": [2.78, 1.97, 4.98], "O89": [3.51, 6.84, 1.9], "O90": [2.57, 6.8, 6.28], "O91": [0.65, 10.94, 4.84], "O92": [10.21, 9.42, -0.15], "O93": [1.0, 6.91, 0.3], "O94": [5.38, 7.29, 10.3], "O95": [8.98, 0.03, 8.69], "O96": [7.32, 2.83, 6.29], "O97": [11.37, 7.46, 5.24], "O98": [12.01, 2.19, 11.05], "O99": [2.2, 7.41, 8.86], "O100": [10.13, 9.39, 6.61], "O101": [0.15, 2.76, 2.81], "O102": [7.8, 8.15, 9.74], "O103": [3.03, 0.9, 10.38], "O104": [7.86, 6.76, 3.06], "O105": [1.33, 9.34, 7.2], "O106": [0.72, -0.22, 9.83], "O107": [6.39, 5.84, 5.77], "Si108": [4.43, 3.86, 7.11]}}, "gap_in_hse06_ev": 5.61, "gap_in_r2scan_ev": 4.49, "levels": [{"charges": "+2/+1", "above_valence_edge_in_hse06_ev": 3.78, "below_conduction_edge_in_hse06_ev": 1.83, "above_valence_edge_in_r2scan_ev": 2.93}, {"charges": "+1/0", "above_valence_edge_in_hse06_ev": 3.56, "below_conduction_edge_in_hse06_ev": 2.05, "above_valence_edge_in_r2scan_ev": 2.84}, {"charges": "0/−1", "above_valence_edge_in_hse06_ev": 4.33, "below_conduction_edge_in_hse06_ev": 1.28, "above_valence_edge_in_r2scan_ev": 3.44}, {"charges": "−1/−2", "above_valence_edge_in_hse06_ev": 4.17, "below_conduction_edge_in_hse06_ev": 1.44, "above_valence_edge_in_r2scan_ev": 3.39}, {"charges": "+2/0", "above_valence_edge_in_hse06_ev": 3.67, "below_conduction_edge_in_hse06_ev": 1.94, "above_valence_edge_in_r2scan_ev": 2.88}, {"charges": "0/−2", "above_valence_edge_in_hse06_ev": 4.25, "below_conduction_edge_in_hse06_ev": 1.36, "above_valence_edge_in_r2scan_ev": 3.41}], "vertical_levels": [{"from_charge": "+1", "to_charge": "+2", "above_valence_edge_in_hse06_ev": 1.85, "below_conduction_edge_in_hse06_ev": 3.76}, {"from_charge": "+1", "to_charge": "0", "above_valence_edge_in_hse06_ev": 4.4, "below_conduction_edge_in_hse06_ev": 1.21}, {"from_charge": "0", "to_charge": "+1", "above_valence_edge_in_hse06_ev": 2.73, "below_conduction_edge_in_hse06_ev": 2.88}, {"from_charge": "0", "to_charge": "−1", "above_valence_edge_in_hse06_ev": 5.25, "below_conduction_edge_in_hse06_ev": 0.36}, {"from_charge": "−1", "to_charge": "0", "above_valence_edge_in_hse06_ev": 2.73, "below_conduction_edge_in_hse06_ev": 2.88}, {"from_charge": "−1", "to_charge": "−2", "above_valence_edge_in_hse06_ev": 4.98, "below_conduction_edge_in_hse06_ev": 0.63}, {"from_charge": "−2", "to_charge": "−1", "above_valence_edge_in_hse06_ev": 3.35, "below_conduction_edge_in_hse06_ev": 2.26}], "u_by_charge_in_hse06_ev": {"+1": -0.22, "0": 0.77, "−1": -0.15}, "states_in_hse06": [{"charge": "+2", "unpaired_electrons": 0, "carriers": "on or beside the defect", "lowest_of_the_charges_tried_at_fermi_levels": "below 3.67 eV", "formation_energy_in_r2scan_ev": 1.63, "correction_included_in_hse06_ev": 0.56, "bonds_of_the_added_Si": "O at 1.75, O at 1.78, Hf at 2.88, Hf at 3.16 Å", "new_bonds_between_anions": ["O45–Si108 at 1.76 Å", "O78–Si108 at 1.78 Å"], "unpaired_electrons_tried_in_either_method": [0, 2], "starts": {"HSE06": 1, "r²SCAN": 13}, "largest_force_ev_per_angstrom": 0.044, "relaxed_positions_of_atoms_that_moved_over_0.15_angstrom": {"Hf1": [9.96, 7.22, 6.85], "Hf2": [9.91, 7.33, -0.17], "Hf4": [3.08, 8.62, 7.54], "Hf5": [4.19, 6.06, 5.9], "Hf12": [0.98, 5.81, 9.26], "Hf14": [5.63, 3.31, 9.1], "Hf15": [9.21, 9.88, 5.03], "Hf25": [3.73, 8.75, 3.11], "Hf29": [3.64, 1.3, 6.72], "Hf31": [0.33, 1.44, 5.99], "Hf33": [6.34, 10.35, 6.53], "O38": [2.9, 9.77, 4.69], "O39": [9.62, 5.45, 5.28], "O40": [1.79, 7.94, 3.39], "O45": [1.64, 3.75, 8.99], "O46": [4.56, 7.05, 7.64], "O47": [5.22, 0.93, 5.44], "O48": [6.66, 5.03, 8.74], "O55": [10.73, 1.37, 7.51], "O62": [10.71, 7.8, 8.71], "O63": [4.63, 7.49, 4.56], "O64": [10.62, 7.5, 1.73], "O66": [4.29, 10.35, 7.19], "O74": [9.12, 3.86, 7.6], "O75": [4.78, 10.56, 2.83], "O77": [0.1, 5.59, 7.45], "O78": [3.15, 5.44, 9.99], "O81": [1.81, 1.47, 7.43], "O84": [4.97, 3.37, 10.87], "O85": [4.76, 1.66, 8.32], "O86": [10.46, 9.01, 3.64], "O90": [2.46, 7.24, 6.07], "O91": [-0.01, 10.72, 5.12], "O93": [1.26, 6.94, 0.3], "O99": [2.08, 7.54, 8.87], "O100": [10.01, 9.29, 6.78], "Si108": [3.11, 4.54, 8.45]}}, {"charge": "+1", "unpaired_electrons": 1, "carriers": "on or beside the defect", "formation_energy_in_r2scan_ev": 4.56, "correction_included_in_hse06_ev": 0.21, "bonds_of_the_added_Si": "O at 1.74, Hf at 2.85, Hf at 2.96, Hf at 2.98, Hf at 3.04 Å", "new_bonds_between_anions": ["O45–Si108 at 1.73 Å"], "atoms_with_most_spin": [{"atom": "Si108", "spin": 0.56}], "other_minima": [{"uncorrected_energy_over_this_in_hse06_ev": 0.37, "unpaired_electrons": 1}], "unpaired_electrons_tried_in_either_method": [1, 3], "starts": {"HSE06": 2, "r²SCAN": 11}, "largest_force_ev_per_angstrom": 0.039, "relaxed_positions_of_atoms_that_moved_over_0.15_angstrom": {"Hf4": [3.1, 8.61, 7.55], "Hf5": [4.19, 6.04, 5.87], "Hf14": [5.59, 3.36, 9.01], "Hf25": [3.72, 8.74, 3.13], "Hf29": [3.64, 1.45, 6.75], "Hf31": [0.39, 1.47, 5.96], "O38": [2.99, 9.63, 4.83], "O45": [1.72, 3.67, 8.86], "O46": [4.6, 7.07, 7.6], "O47": [5.18, 0.96, 5.46], "O48": [6.67, 5.06, 8.68], "O54": [2.94, 4.91, 4.73], "O63": [4.63, 7.44, 4.53], "O75": [4.75, 10.55, 2.85], "O81": [1.8, 1.34, 7.45], "O90": [2.48, 7.18, 6.1], "O91": [0.29, 10.82, 4.97], "Si108": [2.95, 4.05, 7.69]}}, {"charge": "0", "unpaired_electrons": 0, "carriers": "on or beside the defect", "lowest_of_the_charges_tried_at_fermi_levels": "above 3.67 eV and below 4.25 eV", "formation_energy_in_r2scan_ev": 7.4, "bonds_of_the_added_Si": "O at 1.81, Hf at 2.70, Hf at 2.83, Hf at 2.92, Hf at 2.97 Å", "new_bonds_between_anions": ["O45–Si108 at 1.81 Å"], "other_minima": [{"uncorrected_energy_over_this_in_hse06_ev": 0.49, "unpaired_electrons": 2}], "unpaired_electrons_tried_in_either_method": [0, 2], "starts": {"HSE06": 2, "r²SCAN": 16}, "largest_force_ev_per_angstrom": 0.018, "relaxed_positions_of_atoms_that_moved_over_0.15_angstrom": {"Hf4": [3.11, 8.62, 7.57], "Hf5": [4.19, 5.98, 5.98], "Hf29": [3.59, 1.51, 6.76], "O38": [3.01, 9.57, 4.91], "O43": [3.84, 9.21, 9.42], "O45": [1.76, 3.65, 8.89], "O46": [4.63, 7.15, 7.61], "O47": [5.15, 0.98, 5.48], "O54": [2.95, 4.92, 4.71], "O55": [10.71, 1.3, 7.47], "O63": [4.64, 7.39, 4.56], "O81": [1.78, 1.21, 7.46], "O90": [2.49, 7.14, 6.15], "O91": [0.34, 10.81, 4.96], "Si108": [2.98, 4.0, 7.6]}}, {"charge": "−1", "unpaired_electrons": 1, "carriers": "on or beside the defect", "formation_energy_in_r2scan_ev": 10.84, "correction_included_in_hse06_ev": 0.0, "bonds_of_the_added_Si": "Hf at 2.63, Hf at 2.65, Hf at 2.72, Hf at 3.05 Å", "atoms_with_most_spin": [{"atom": "Si108", "spin": 0.53}, {"atom": "Hf5", "spin": 0.11, "from_the_added_atom_angstrom": 2.6, "bonds": "O at 2.05, O at 2.07, O at 2.10, O at 2.10, O at 2.10, Si at 2.63 Å"}], "unpaired_electrons_tried_in_either_method": [1], "starts": {"HSE06": 2, "r²SCAN": 13}, "largest_force_ev_per_angstrom": 0.037, "relaxed_positions_of_atoms_that_moved_over_0.15_angstrom": {"Hf4": [3.1, 8.61, 7.59], "Hf5": [4.25, 6.04, 5.88], "Hf25": [3.72, 8.73, 3.13], "Hf29": [3.61, 1.56, 6.78], "O38": [3.0, 9.65, 4.79], "O43": [3.86, 9.2, 9.43], "O46": [4.66, 7.19, 7.55], "O47": [5.14, 0.97, 5.48], "O54": [2.93, 5.02, 4.6], "O63": [4.67, 7.48, 4.49], "O75": [4.75, 10.55, 2.82], "O81": [1.79, 1.28, 7.48], "O90": [2.51, 7.19, 6.11], "O91": [0.35, 10.85, 4.97], "Si108": [3.37, 4.11, 7.45]}}, {"charge": "−2", "unpaired_electrons": 0, "lowest_of_the_charges_tried_at_fermi_levels": "above 4.25 eV", "formation_energy_in_r2scan_ev": 14.23, "correction_included_in_hse06_ev": 0.19, "bonds_of_the_added_Si": "Hf at 2.55, Hf at 2.57, Hf at 2.62, Hf at 3.09 Å", "unpaired_electrons_tried_in_either_method": [0], "starts": {"HSE06": 1, "r²SCAN": 8}, "largest_force_ev_per_angstrom": 0.044, "relaxed_positions_of_atoms_that_moved_over_0.15_angstrom": {"Hf4": [3.12, 8.61, 7.59], "Hf5": [4.25, 6.0, 5.86], "Hf6": [0.6, 1.82, 9.24], "Hf14": [5.49, 3.47, 8.98], "Hf23": [1.29, 5.52, 5.74], "Hf25": [3.71, 8.73, 3.14], "Hf29": [3.63, 1.72, 6.8], "O38": [2.99, 9.66, 4.79], "O43": [3.89, 9.2, 9.44], "O45": [1.28, 3.61, 9.22], "O46": [4.68, 7.21, 7.52], "O54": [2.89, 5.11, 4.5], "O63": [4.68, 7.5, 4.48], "O75": [4.74, 10.56, 2.83], "O81": [1.81, 1.36, 7.5], "O84": [4.93, 3.42, 10.82], "O90": [2.52, 7.2, 6.11], "O91": [0.37, 10.84, 4.97], "O93": [0.99, 6.76, 0.33], "O107": [6.34, 5.93, 5.65], "Si108": [3.47, 4.19, 7.48]}}]}